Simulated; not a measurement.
{"formula": "C8H19N3O2SSn2", "space_group": "P-1", "property": "orbital make-up of the electronic states", "method": {"name": "r²SCAN+rVV10, with Löwdin's projections of the states", "program": "our DFT code", "known_error": "In our tests on 61 crystals, our DFT code and VASP agreed within 0.05 eV on a centre and 1 point on a share nine times in ten, but another choice of orbitals often changes a share by 10 to 60% of itself, and typically moves a centre by 0.1 eV, or by 0.3 for an early metal's d and 0.7 for a metal's p."}, "notes": ["Our DFT code projects the states on free atoms' orbitals, made orthogonal by Löwdin's method, and our own script averages over energy, so counts and shares are approximate.", "A shell's centre is the mean energy of the middle 80% of its filled states, over all its element's atoms, and its marks are the means around their 10% and 90% points. Its count includes its share of the bonds, so a formally empty shell has one too.", "Energies are from the valence-band top, and states are counted down to −12 eV, or −17 for Sn 5s. A shell may have gaps between its marks, so its centre is a mean and needn't be a level. Weight in a distant band can pull a mark far out, and the centre too.", "The shares of the highest filled and the lowest empty state are means over any states that are degenerate with them. Those within 0.3 eV can differ, since a flatter band nearby can outweigh that state.", "The rest of the states lies in shells that aren't named, such as most elements' outer s, or in no orbital, as between the atoms.", "These states are calculated without spin–orbit coupling, which would split Sn 5p.", "The remaining notes are on the crystal's structure and ground state.", "In a crystal of molecules, the gap in r²SCAN+rVV10 was typically 35 to 45% narrower than by G₀W₀ in our tests."], "caution": "Some of these results are doubtful; see the notes after them.", "structure": {"cell": {"a": 7.402, "b": 9.032, "c": 11.692, "alpha": 72.9, "beta": 77.09, "gamma": 77.96}, "sites": [["N", "2i", 0.0996, 0.3507, 0.2584], ["N", "2i", 0.1718, 0.5003, 0.0746], ["N", "2i", 0.2046, 0.259, 0.1846], ["H", "2i", 0.0257, 0.0298, 0.8418], ["H", "2i", 0.006, 0.5961, 0.2199], ["H", "2i", 0.0985, 0.3994, 0.5328], ["H", "2i", 0.0633, 0.7246, 0.9845], ["H", "2i", 0.1508, 0.0367, 0.031], ["H", "2i", 0.1526, 0.2076, 0.6268], ["H", "2i", 0.1721, 0.8354, 0.1131], ["H", "2i", 0.194, 0.6007, 0.8902], ["H", "2i", 0.2746, 0.2616, 0.4732], ["H", "2i", 0.2481, 0.7932, 0.6972], ["H", "2i", 0.3143, 0.6835, 0.9664], ["H", "2i", 0.3155, 0.6115, 0.6582], ["H", "2i", 0.3709, 0.534, 0.4434], ["H", "2i", 0.3546, 0.1119, 0.7894], ["H", "2i", 0.4054, 0.5764, 0.2827], ["H", "2i", 0.4141, 0.7794, 0.5624], ["H", "2i", 0.3946, 0.9032, 0.8289], ["H", "2i", 0.4199, 0.0103, 0.6724], ["H", "2i", 0.4593, 0.3478, 0.6466], ["Sn", "2i", 0.0646, 0.8064, 0.522], ["Sn", "2i", 0.274, 0.9945, 0.24], ["C", "2i", 0.0824, 0.4945, 0.1902], ["C", "2i", 0.1236, 0.9552, 0.12], ["C", "2i", 0.1413, 0.2761, 0.5341], ["C", "2i", 0.1865, 0.637, 0.9723], ["C", "2i", 0.2509, 0.3488, 0.0715], ["C", "2i", 0.2888, 0.7382, 0.622], ["C", "2i", 0.4003, 0.6252, 0.359], ["C", "2i", 0.4371, 0.0087, 0.763], ["O", "2i", 0.1051, 0.0214, 0.3971], ["O", "2i", 0.2616, 0.7587, 0.3575], ["S", "2i", 0.3752, 0.2908, 0.9484]], "relaxed_in": "r²SCAN+rVV10", "starting_structure": "a measured one from the Crystallography Open Database"}, "values": {"filled_shells": {"N 2p": {"electrons_per_atom": 3.3, "centre_eV": -5.39, "lower_mark_eV": -10.3, "upper_mark_eV": -1.8}, "H 1s": {"electrons_per_atom": 0.6, "centre_eV": -5.42, "lower_mark_eV": -8.2, "upper_mark_eV": -3.2}, "Sn 5s": {"electrons_per_atom": 0.9, "centre_eV": -7.11, "lower_mark_eV": -12.0, "upper_mark_eV": -3.6}, "Sn 5p": {"electrons_per_atom": 1.2, "centre_eV": -3.81, "lower_mark_eV": -6.5, "upper_mark_eV": -2.1}, "C 2p": {"electrons_per_atom": 3.1, "centre_eV": -5.06, "lower_mark_eV": -7.9, "upper_mark_eV": -2.3}, "O 2p": {"electrons_per_atom": 4.9, "centre_eV": -3.51, "lower_mark_eV": -7.2, "upper_mark_eV": -1.3}, "S 3p": {"electrons_per_atom": 4.5, "centre_eV": -1.23, "lower_mark_eV": -4.8, "upper_mark_eV": -0.1}}, "shares_within_0.3_eV_of_the_valence_band_top_percent": {"S 3p": 69, "N 2p": 20, "C 2p": 7, "H 1s": 1, "O 2p": 1, "the rest": 2}, "shares_within_0.3_eV_of_the_conduction_band_bottom_percent": {"Sn 5s": 22, "H 1s": 19, "C 2p": 15, "Sn 5p": 5, "N 2p": 2, "O 2p": 1, "the rest": 36}, "shares_of_the_highest_filled_state_percent": {"S 3p": 65, "N 2p": 27, "C 2p": 7, "the rest": 1}, "shares_of_the_lowest_empty_state_percent": {"H 1s": 24, "Sn 5s": 22, "C 2p": 12, "N 2p": 2, "Sn 5p": 2, "O 2p": 1, "the rest": 39}}, "ground_state": {"method": "r²SCAN+rVV10", "program": "our DFT code", "energy_above_hull_meV_per_atom": 192, "magnetic_order": "none"}, "notes_on_the_results": {"notes": ["What a shell has below the lowest energy that is counted, as in the 2s bands of N, O and F, is left out, so its count can be short. That limit may run through a band here, so the marks and centres of N 2p may depend on it."]}, "run_times": {"this_property": ["Our DFT code, r²SCAN+rVV10 single point with density of states (70 atoms, 36 k-points, 280-point k-mesh for the density of states): 5.1 min on 16 vCPUs (Intel Xeon)."]}}